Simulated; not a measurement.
{"formula": "CoPd6Zn5", "space_group": "Immm", "property": "plasma frequency and Fermi velocity", "method": {"name": "r²SCAN", "program": "The DFT code and BoltzTraP2 26.3.1", "known_error": "In our tests on 28 metals, its plasma frequencies missed the measured ones by 13% in the median and were mostly too high, most of all in the magnets Fe and FeSn, at 1.7 and 2.6 times the measured."}, "notes": ["BoltzTraP2 interpolated the bands from 1513 irreducible k-points. The sums over the Fermi surface are at 300 K, without spin–orbit coupling. The plasma frequency is Drude's, unscreened. All electrons are taken to have one mean free path λ, which isn't calculated. Correlations that make electrons heavier are left out.", "These are the figures of the magnetic order that is given, and can change much with that order.", "The remaining notes are on the crystal's structure and ground state.", "r²SCAN puts the magnetic metals Cr, Fe and Co too low in energy beside many of their compounds, so one that has been made can seem unstable, most of all where that element is among its competing phases.", "r²SCAN can give a metal moments that are too large, or that the real one lacks, and can choose the wrong order."], "caution": "The crystal's structure or ground state is in some doubt; see the notes after the results.", "structure": {"cell": {"a": 4.087, "b": 6.659, "c": 12.228}, "sites": [["Co", "2a", 0, 0, 0], ["Pd", "4h", 0, 0.2422, 0.5], ["Pd", "8l", 0, 0.2536, 0.1674], ["Zn", "2d", 0.5, 0, 0.5], ["Zn", "4i", 0, 0, 0.3311], ["Zn", "4j", 0.5, 0, 0.1599]], "relaxed_in": "r²SCAN", "starting_structure": "a calculated one from the Alexandria database"}, "values": {"plasma_frequency_eV": 5.66, "rms_fermi_velocity_1e5_m_per_s": 8.27, "resistivity_times_mean_free_path_1e-16_ohm_m2": 13.8, "lowest_plasma_frequency_eV": 4.85, "highest_plasma_frequency_eV": 6.85, "resistivity_times_mean_free_path_along_best_axis_1e-16_ohm_m2": 9.64, "resistivity_times_mean_free_path_along_worst_axis_1e-16_ohm_m2": 19.0, "spin_polarisation_of_current_percent": 28}, "ground_state": {"method": "r²SCAN", "program": "dft", "energy_above_hull_meV_per_atom": 30, "magnetic_order": "ferromagnetic", "kind_of_order_is_decided_in_this_method": false}, "notes_on_the_results": {"notes": ["The plasma frequency is 6.85 eV along b, 5.06 along a and 4.85 along c, with a root mean square of 5.66.", "The resistivity times λ is 9.64 × 10⁻¹⁶ Ω m² along b, 16.3 along a and 19.0 along c, with a harmonic mean of 13.8.", "The mean plasma frequency is 4.53 eV for the majority spin and 3.40 eV for the minority spin, which add in squares. In these sums the two spins have 0.10 and 0.15 states per eV and atom, with root-mean-square velocities of 10.5 and 6.41 × 10⁵ m/s. With one relaxation time, the current's spin polarisation is 28%, in favour of the majority spin.", "The remaining notes are on the crystal's structure and ground state.", "The magnetic order is undecided, since the lowest states are too close to rank with confidence.", "The magnetic order is in doubt, since the runs that ranked the orders may have filled the orbitals differently."]}, "run_times": {"this_property": ["r²SCAN single point with band energies, 11 runs (12 atoms, 480 k-points, spin-polarised): from 27 s (bands at 93 k-points) to 60 s (bands at 320 k-points) on 16 vCPUs (AMD EPYC), summing to 8.5 min.", "BoltzTraP2, band interpolation and Boltzmann transport, 4 runs (12 atoms, 11 bands): from 19 s (93 irreducible k-points) to 34 s (1,513 irreducible k-points) on 4 vCPUs (AMD EPYC), summing to 1.8 min.", "Together these used 2.4 vCPU-hours."]}}